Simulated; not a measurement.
{"formula": "ScSi", "space_group": "Cmcm", "property": "plasma frequency and Fermi velocity", "method": {"name": "r²SCAN", "program": "The DFT code and BoltzTraP2 26.3.1", "known_error": "In our tests on 28 metals, its plasma frequencies missed the measured ones by 13% in the median and were mostly too high, most of all in the magnets Fe and FeSn, at 1.7 and 2.6 times the measured."}, "notes": ["BoltzTraP2 interpolated the bands from 622 irreducible k-points. The sums over the Fermi surface are at 300 K, without spin–orbit coupling. The plasma frequency is Drude's, unscreened. All electrons are taken to have one mean free path λ, which isn't calculated. Correlations that make electrons heavier are left out.", "The remaining notes are on the crystal's structure and ground state.", "A crystal with this formula and space group has been made, but this one began from another, predicted structure, and needn't have the same arrangement of atoms."], "caution": "The crystal's structure or ground state is in some doubt; see the notes after the results.", "structure": {"cell": {"a": 4.037, "b": 11.985, "c": 5.994}, "sites": [["Sc", "4c", 0, 0.0479, 0.25], ["Sc", "4c", 0, 0.7771, 0.25], ["Si", "8f", 0, 0.3996, 0.0491]], "relaxed_in": "r²SCAN", "starting_structure": "a calculated one from the Alexandria database"}, "values": {"plasma_frequency_eV": 3.3, "rms_fermi_velocity_1e5_m_per_s": 4.02, "resistivity_times_mean_free_path_1e-16_ohm_m2": 19.5, "lowest_plasma_frequency_eV": 2.86, "highest_plasma_frequency_eV": 3.89, "resistivity_times_mean_free_path_along_best_axis_1e-16_ohm_m2": 15.1, "resistivity_times_mean_free_path_along_worst_axis_1e-16_ohm_m2": 26.6}, "ground_state": {"method": "r²SCAN", "program": "dft", "energy_above_hull_meV_per_atom": 36, "magnetic_order": "none"}, "notes_on_the_results": {"notes": ["The plasma frequency is 3.89 eV along c, 3.06 along b and 2.86 along a, with a root mean square of 3.30. On their own k-mesh, these sums have 0.47 states per eV and atom at the Fermi level.", "The resistivity times λ is 15.1 × 10⁻¹⁶ Ω m² along c, 20.1 along b and 26.6 along a, with a harmonic mean of 19.5.", "The remaining notes are on the crystal's structure and ground state.", "The crystal lies 36 meV per atom above another structure of this formula, one from the Materials Project in space group Cmcm too but with its atoms arranged differently."]}, "run_times": {"this_property": ["r²SCAN single point with band energies (8 atoms, 320 k-points, bands at 99 k-points): 16 s on 4 vCPUs (AMD EPYC).", "r²SCAN single point with band energies, 4 runs (8 atoms, 320 k-points): from 11 s (bands at 261 k-points) to 15 s (bands at 320 k-points) on 16 vCPUs (AMD EPYC), summing to 53 s.", "BoltzTraP2, band interpolation and Boltzmann transport, 3 runs (8 atoms, 4 bands): from 3 s (99 irreducible k-points) to 4 s (622 irreducible k-points) on 4 vCPUs (AMD EPYC), summing to 10 s.", "Together these used 16 vCPU-minutes."]}}